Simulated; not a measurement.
{"formula": "GaN0.964As0.036", "space_group": "P6_3mc", "property": "random alloy", "of": {"alloy": "GaN1-xAsx", "x": 0.036}, "method": {"name": "r²SCAN on a special quasirandom cell of 112 atoms, at 0 K and without the entropy of mixing; the gap is HSE06's without spin–orbit coupling, self-consistent on one k-point, plus what a dense mesh adds in the end members, and with degenerate band edges averaged", "program": "The DFT code, and icet 4.0 for the arrangement", "known_error": "In our tests on 14 alloys of tetrahedral semiconductors, the gap (with spin–orbit coupling, where that was calculated) was on average 0.2 eV narrower than the measured one (mostly at low temperature)."}, "notes": ["In our tests two codes' mixing energies differed by up to 1.3 meV per atom, which here would be 0.08 eV in the interaction parameter.", "The cell holds only 2 As atoms, so it is a rough stand-in for a random alloy.", "The distances are means over each shared site's 4 nearest atoms.", "The formation energy is relative to α-Ga, black As (not its usual form) and N₂ molecules.", "Our list of phases has no other structure of this formula, so none was compared."], "caution": "Some of these results are doubtful; see the notes after them.", "values": {"band_gap_eV": 2.66, "band_gap_with_spin_orbit_eV": null, "gap_type": null, "bowing_at_this_x_eV": null, "end_members_gaps_in_this_structure_eV": {"GaN": 3.2, "GaAs": 1.35}, "mixing_energy_meV_per_atom": 48.3, "interaction_parameter_eV_per_shared_site": 2.803, "formation_energy_eV_per_atom": -0.598, "density_g_per_cm3": 6.11, "volume_Å3_per_atom": 11.68, "volume_above_vegards_law_percent": -0.1, "mean_nearest_neighbour_distances_Å": {"Ga–N": 1.96, "Ga–As": 2.27}}, "structure": {"cell": {"a": 3.211, "c": 5.234}, "sites": [["Ga", "2b", "1/3", "2/3", 0], [{"N": 0.964, "As": 0.036}, "2b", "1/3", "2/3", 0.3765]], "relaxed_in": "r²SCAN", "starting_structure": "one between the relaxed GaN and GaAs, both begun in the structure of GaN, which is a calculated one from the Materials Project"}, "ground_state": {"method": "r²SCAN", "program": "dft", "energy_above_hull_meV_per_atom": 48}, "notes_on_the_results": {"notes": ["The valence top has only 47% of its weight at Γ, unlike an end member's, so the gap counts as neither direct nor indirect. It may be narrower in a larger cell.", "The gap with spin–orbit coupling has no value, since the valence top's levels lie 0.04 eV apart in this cell, and the coupling moves them differently. Taken as it stands, the coupling's change of −0.03 eV would give 2.63 eV.", "The bowing has no value, since a band edge is unlike the end members'. Taken as they stand, the gaps would give 13.75 eV.", "The structure is the supercell's average, in GaN's symmetry, and the atoms lie up to 0.33 Å from its sites. A learned potential took the relaxation's first steps, and DFT finished it."]}, "run_times": {"this_property": ["r²SCAN single point, 6 runs (4 atoms): from 4 s (245 k-points, spin-polarised) to 13 s (224 k-points) on 4 vCPUs, summing to 46 s.", "r²SCAN relaxation, 2 runs (4 atoms, 4 steps): 4 s (245 k-points) and 7 s (320 k-points) on 4 vCPUs.", "r²SCAN relaxation (112 atoms, 2×2×2 k-mesh, 4 steps): 90 s on 16 vCPUs (AMD EPYC).", "r²SCAN single point with band energies, 6 runs (4 atoms): from 5 s (245 k-points, bands at 3 k-points) to 12 s (320 k-points, bands at 128 k-points) on 4 vCPUs, summing to 40 s.", "r²SCAN single point with band energies (112 atoms, 1 k-point, bands at 1 k-point): 22 s on 16 vCPUs (AMD EPYC).", "The learned potential PET-MAD, first guess at the structure, which DFT may not use (4 atoms): 10 s on 4 vCPUs (AMD EPYC).", "The learned potential PET-MAD, relaxations of the shaken end members, with the choice of their supercell (112 atoms): 51 s on 4 vCPUs (AMD EPYC).", "HSE06 single point with band energies, 4 runs (4 atoms, bands at 2 k-points): from 7 s (28 k-points) to 35 s (196 k-points) on 16 vCPUs (AMD EPYC), summing to 70 s.", "icet and the learned potential PET-MAD, search for a special quasirandom structure, and its relaxation to start DFT from (112 atoms): 46 s on 4 vCPUs (AMD EPYC).", "r²SCAN+SOC single point with band energies, 2 runs (4 atoms, 28 k-points, bands at 2 k-points): 6 to 11 s each on 4 vCPUs (AMD EPYC).", "r²SCAN+SOC single point with band energies (112 atoms, 1 k-point, bands at 1 k-point): 66 s on 16 vCPUs (AMD EPYC).", "HSE06 single point with unfolded bands (112 atoms, 1 k-point, bands at 1 k-point): 15 min on 16 vCPUs (AMD EPYC).", "Together these used 5.3 vCPU-hours.", "Its runs, timed or not, include those on its pure end members."]}}